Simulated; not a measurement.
{"formula": "BaPdNpTe3", "space_group": "P2_1/m", "property": "Mössbauer parameters", "of": {"nucleus": "237Np"}, "method": {"name": "r²SCAN+rVV10", "program": "dft", "known_error": "In our tests its isomer shifts missed 6 measured ones by 6 mm/s on average, of a range of 92."}, "notes": ["The parameters are for atoms at rest. They are calculated with harder PAW data than usual. Velocities are for the γ ray of 59.54 keV. The coupling is eQVzz, for the ground level's tabulated quadrupole moment Q of +3886 mb (Stone, IAEA, INDC(NDS)-0833, 2021).", "The isomer shift is against NpAl₂, from the density at the nucleus by a straight line that is fitted to the measured shifts of 6 sites. So few sites, of which only one is in a metal, make the known error itself unsure. The one of Np(VI) was missed by 16 mm/s when it was left out of the fit. We haven't compared this nucleus's calculated couplings with measured ones.", "Spin–orbit coupling is left out, which can move the gradients at and beside Np and Te. In our tests it moved some heavy elements' by next to nothing, and Bi's in Bi₂Se₃ by over half.", "The gradients are those of the magnetic state, whose order, uneven filling of the orbitals or slight distortion can give a site a gradient or an asymmetry that the structure's symmetry forbids.", "The remaining notes are on the crystal's structure and ground state.", "A partly filled 5f shell has several states in r²SCAN, and a calculation can end in one that is up to 0.1 eV per atom above the lowest, with another gap and another ranking of the magnetic orders. In our tests, r²SCAN's volumes for metals with moments on uranium, plutonium or americium ran from 6% too small to 15% too large.", "The ground state's moments on neptunium are the spins alone, without the orbital moments that spin–orbit coupling brings. The real moments on neptunium, and their order, may be quite different, and in many such metals they vanish.", "DFT can miss strong correlation in the 5f bands of neptunium, so the real states at the Fermi level may be quite different.", "r²SCAN+rVV10 can give a metal moments that are too large, or that the real one lacks, and can choose the wrong order."], "caution": "The crystal's structure or ground state is in some doubt; see the notes after the results.", "structure": {"cell": {"a": 9.309, "b": 4.518, "c": 9.888, "beta": 104.18}, "sites": [["Ba", "2e", 0.1831, 0.25, 0.2446], ["Pd", "2e", 0.0859, 0.25, 0.5766], ["Np", "2e", 0.6773, 0.25, 0.1582], ["Te", "2e", 0.1038, 0.25, 0.8718], ["Te", "2e", 0.5562, 0.25, 0.8257], ["Te", "2e", 0.7883, 0.25, 0.4775]], "relaxed_in": "r²SCAN+rVV10", "starting_structure": "a calculated one from the Alexandria database"}, "values": {"sites": {"Np": {"isomer_shift_mm_per_s": 23, "quadrupole_coupling_mm_per_s": null}}}, "ground_state": {"method": "r²SCAN+rVV10", "program": "dft", "energy_above_hull_meV_per_atom": 31, "magnetic_order": "ferromagnetic", "kind_of_order_is_decided_in_this_method": false}, "notes_on_the_results": {"notes": ["At Np the calculation gives a quadrupole coupling eQVzz of +7.65 mm/s, from Vzz = +3.91 at 66° to its shortest bond (to Te) and η = 0.16, with Vzz in 10²¹ V/m².", "No quadrupole coupling is given as a value, since the f shell may be partly filled, and this calculation can't be relied on for which of its orbitals are filled.", "No hyperfine field is given, since at Np it usually comes mostly from the 5f electrons' orbital moment, which needs spin–orbit coupling.", "The remaining notes are on the crystal's structure and ground state.", "The magnetic order is undecided, since the states that were compared may fill their orbitals differently."]}, "run_times": {"this_property": ["r²SCAN+rVV10 single point with electric field gradients, with its SCF unconverged, 2 runs (12 atoms, spin-polarised, 800 eV cutoff): 19 min (240 k-points) and 44 min (480 k-points) on 16 vCPUs.", "r²SCAN+rVV10 single point with electric field gradients, 2 runs (12 atoms, spin-polarised, 800 eV cutoff): 44 min (240 k-points) and 48 min (480 k-points) on 32 vCPUs (Intel Xeon).", "Together these used 66 vCPU-hours."]}}